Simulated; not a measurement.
{"property": "hyperfine couplings of a paramagnetic defect, as ESR and ENDOR would see them", "host": "zinc-blende GaAs", "formula": "GaAs", "defect": "B on a site of Ga next to Ga on a site of As", "symbol": "B_Ga–Ga_As", "charge": -1, "spin_S": "1/2", "method": "Every coupling is calculated by DFT, and not measured, in the plane-wave PAW program VASP 6.6.1 (a patched build), with the tensors as in Szász, Hornos, Marsman and Gali (Phys. Rev. B 88, 075202). Each is under its method's name: the screened hybrid HSE06; DD-PBE0, an unscreened hybrid with a share of 1/ε∞ = 0.086 of exact exchange (with ε∞ from r²SCAN in our DFT code); the meta-GGA r²SCAN; or the GGA PBEsol. With less exact exchange a trapped carrier tends to spread further. The cell has 216 sites, on r²SCAN's lattice from our DFT code, with one mean-value k-point, a cutoff of 400 eV and the PAW files As_GW, B and Ga_GW. The starting structure and the spin came from an earlier search over sites, shapes and spins, in r²SCAN and HSE06 in our DFT code. HSE06 relaxed it at that spin, aiming at forces under 0.05 eV/Å. Each method was then made self-consistent at that one structure and spin, from HSE06's orbitals. To show the one k-point's error, which is probably smaller in the hybrids, PBEsol was also run on a 2×2×2 Monkhorst–Pack mesh. The contact term includes VASP's perturbative term for the core's polarisation at B, which VASP finds with a GGA's potential in every method. It leaves out the frozen core's polarisation at As and Ga. No quadrupole coupling is given for Ga, as the field gradient there depends too much on the PAW file or on spin–orbit coupling. The calculation is scalar-relativistic, with no spin–orbit coupling, and so has no g shift and no orbital term. It has no vibrations either. Nuclear spins, moments and abundances are from EasySpin's table, after Stone (IAEA INDC(NDS)-0658 and 0650).", "lab_check": "For nuclei other than transition-metal guests' own, the method passed its check against 73 measured couplings of 45 centres: HSE06's median error in a coupling's size was 7%, with 65 within 30%. DD-PBE0's was 7%, r²SCAN's 10% and PBEsol's 19%. HSE06's median error in 16 measured quadrupole couplings' sizes was 8%, and 58 of 71 centres had the point group of their source's model. Signs weren't checked, and many of the measured values were read from abstracts or from others' tables. Another 8 measured centres have no finished calculation.", "known_error": "In tests in HSE06 on a few centres, the largest coupling of the atom with the most spin changed by up to 7% in a cell twice as large (5 centres, in SiC, AlN, Si₃N₄ and HfO₂), by up to 3% with a higher cutoff and finer grids (9 centres), and by under 1% when relaxed further (10). In the first two of those tests, weaker couplings changed by up to 11% and 6%. All of those were at the Γ point. For five more centres in smaller cells of InGaZnO₄, In₂O₃ and ZnO, three of them at a mean-value point, the higher cutoff and finer grids changed none by over 4%. In narrower gaps the spin reaches further, and the errors are larger: for Se⁺ in Si, in PBEsol, 512 sites on a mesh changed the nearest Si's coupling by about 20%, and a weaker one by over a factor of two. Each PAW file was tested on a few small radicals or free ions, against all-electron X2C in PySCF in the same functional, with the coupling's operator by our own code. Each isotope below has VASP's error in a for the worst test with s-like spin, and for the worst with pure p or d spin, whose a comes from polarisation alone, where there was such a test. Those errors are percentages of the all-electron HSE06 value, and a positive one lies on the side away from zero. With p or d spin, much of r²SCAN's and PBEsol's difference from HSE06 in a is this error in the core's treatment, so b and the atoms' spins compare the functionals more fairly. The field gradients weren't tested in that way. Quadrupole couplings of B, Zn, Ga, Ge and In may be somewhat off. Searching 61 defects again, with three times the random moves, found a lower state at 7 of their 183 stable charges (4%).", "definitions": "Couplings are for H = S·A·I, with the state's whole spin S, and include the sign of the isotope's magnetic moment. The isotropic part a is the contact term. The axial part b is half of the dipolar principal value of largest size, so an axial tensor has a + 2b along its axis and a − b across it. At g = 2, 28.0 MHz splits a line by 1 mT. Vzz is the electric field gradient's principal value of largest size, and η is |Vxx − Vyy|/|Vzz|. In the methods other than HSE06, b and Vzz are from the principal values whose axes lie nearest to HSE06's. An atom's spin is the net spin, in electrons, of all the space that is nearer to it than to any other atom, so a vacancy's is shared among its neighbours. The parts by angular momentum are those within its PAW sphere, which misses much of a diffuse orbital and can take in some of a neighbour's. Places are in Å from the defect's middle. They and the axes are in the Cartesian frame of the primitive cell below. A small v is a vacancy.", "structure_in_HSE06": {"in_words": "One B lies on a 4-fold site of Ga, with 1 Ga at 2.12 Å and 3 As at 2.15 Å. One Ga lies 0.44 Å from a 4-fold site of As, with 1 B at 2.12 Å and 3 Ga at 2.43 to 2.54 Å. Those two atoms are 2.12 Å apart.", "atoms_as_element_x_y_z_spin": ["B -0.63 0.62 0.59 0.00", "Ga 0.63 -0.62 -0.59 0.22", "As -1.84 -0.66 1.81 0.01", "As -1.84 1.84 -0.69 0.00", "As 0.65 1.84 1.81 0.01", "Ga 2.16 -2.17 0.48 0.00", "Ga 2.12 0.46 -2.31 0.15", "Ga -0.46 -2.14 -2.31 0.15"]}, "spin_on_all_atoms_by_element": {"HSE06": {"As": 0.38, "B": 0.0, "Ga": 0.63}, "DD-PBE0": {"As": 0.41, "B": 0.0, "Ga": 0.59}, "r²SCAN": {"As": 0.41, "B": 0.0, "Ga": 0.6}, "PBEsol": {"As": 0.45, "B": 0.0, "Ga": 0.55}, "PBEsol on the mesh": {"As": 0.45, "B": 0.0, "Ga": 0.55}}, "isotopes": {"⁶⁹Ga": {"I": "3/2", "γ/2π_MHz/T": 10.248, "Q_barn": 0.171, "natural_abundance_percent": 60.108, "tests_on_radicals": {"with s-like spin": {"all_electron_a_in_HSE06_MHz": 1783, "VASP's_error_percent": {"HSE06": 1, "r²SCAN": -4, "PBEsol": 1}}, "with pure p spin": {"all_electron_a_in_HSE06_MHz": -310, "VASP's_error_percent": {"HSE06": 6, "r²SCAN": 39, "PBEsol": 2}}, "VASP's_error_in_b_in_HSE06_percent": 3}}, "¹¹B": {"I": "3/2", "γ/2π_MHz/T": 13.663, "Q_barn": 0.04059, "natural_abundance_percent": 80.1, "tests_on_radicals": {"with s-like spin": {"all_electron_a_in_HSE06_MHz": 375, "VASP's_error_percent": {"HSE06": 1, "r²SCAN": 2, "PBEsol": 4}}, "with pure p spin": {"all_electron_a_in_HSE06_MHz": -22.0, "VASP's_error_percent": {"HSE06": 99, "r²SCAN": -81, "PBEsol": 5}}, "VASP's_error_in_b_in_HSE06_percent": 2}}, "⁷⁵As": {"I": "3/2", "γ/2π_MHz/T": 7.315, "Q_barn": 0.314, "natural_abundance_percent": 100.0, "tests_on_radicals": {"with s-like spin": {"all_electron_a_in_HSE06_MHz": 1127, "VASP's_error_percent": {"HSE06": 2, "r²SCAN": -3, "PBEsol": 3}}, "with pure p spin": {"all_electron_a_in_HSE06_MHz": -25.0, "VASP's_error_percent": {"HSE06": 43, "r²SCAN": 218, "PBEsol": -30}}, "VASP's_error_in_b_in_HSE06_percent": 1}}}, "about_the_shells": "No symmetry was imposed on the runs. The approximate point group has those of the crystal's operations that keep the nearby atoms within 0.07 Å (0.2 Å in a flexible network, if its bonds match), and the main spins and their couplings within 15%, in HSE06 or on a mesh if one was run. Spins and tensors are averaged over it, since the supercell and its k-point often have less symmetry than the defect. Where they split like nuclei by more than that, the group found is too low. A shell is the nuclei of one element that lie about as far from the defect's middle and whose principal values match within about 5% of the largest, by symmetry or by chance. Its values are their mean, and its place, neighbours and axis are those of one of them. Only the defect's own atoms, those with the most spin and the most strongly coupled are given, and none that lies nearly as close to the defect's image in the next cell. The values are for one frozen structure, whose spin can be gathered on fewer atoms than ESR finds. A real centre that hops or tunnels between like distortions shows their average, and one on another of the host's sites may differ.", "approximate_point_group": "Cs", "shells": [{"nucleus": "⁶⁹Ga", "count": 1, "role": "the defect's own and the one with the most spin in HSE06", "place_Å": "0.63 -0.62 -0.59", "neighbours": "1 B at 2.12 Å and 3 Ga at 2.43 to 2.54 Å", "spin_on_each_atom": {"HSE06": 0.221, "DD-PBE0": 0.2, "r²SCAN": 0.208, "PBEsol": 0.177, "PBEsol on the mesh": 0.176}, "spin_in_its_sphere_in_HSE06": {"s": 0.002, "p": 0.176, "d": 0.015}, "isotropic_a_MHz": {"DD-PBE0": -18.6, "PBEsol": 3.38, "PBEsol on the mesh": 4.43}, "axial_b_MHz": {"HSE06": 69.2, "DD-PBE0": 62.6, "r²SCAN": 68.2, "PBEsol": 55.0, "PBEsol on the mesh": 49.0}, "principal_values_in_HSE06_MHz": [107, -103, -98.5], "axis_of_b_in_HSE06": "0.71 0.71 0.00"}, {"nucleus": "¹¹B", "count": 1, "role": "the defect's own", "place_Å": "-0.63 0.62 0.59", "from_the_nearest_atom_with_the_most_spin_Å": 2.12, "neighbours": "1 Ga at 2.12 Å and 3 As at 2.15 Å", "spin_on_each_atom": {"HSE06": -0.003, "DD-PBE0": -0.001, "r²SCAN": -0.002, "PBEsol": 0.002, "PBEsol on the mesh": 0.002}, "spin_in_its_sphere_in_HSE06": {"s": -0.002, "p": -0.005}, "isotropic_a_MHz": {"HSE06": -9.61, "DD-PBE0": -7.59, "r²SCAN": -6.99, "PBEsol": -6.11, "PBEsol on the mesh": -5.93}, "core's_part_of_a_in_HSE06_MHz": 0.57, "axial_b_MHz": {"HSE06": -0.21, "DD-PBE0": -0.21, "r²SCAN": -0.19, "PBEsol": -0.22, "PBEsol on the mesh": -0.2}, "principal_values_in_HSE06_MHz": [-10.0, -9.5, -9.3], "axis_of_b_in_HSE06": "0.69 -0.69 0.21", "quadrupole_coupling_eQVzz/h_MHz": {"HSE06": -1.29, "DD-PBE0": -1.23, "r²SCAN": -1.28, "PBEsol": -1.16, "PBEsol on the mesh": -1.12}, "η_in_HSE06": 0.05}, {"nucleus": "⁶⁹Ga", "count": 2, "place_Å": "2.12 0.46 -2.31", "from_the_nearest_atom_with_the_most_spin_Å": 2.52, "neighbours": "3 As at 2.46 to 2.52 Å and 1 Ga at 2.52 Å", "spin_on_each_atom": {"HSE06": 0.15, "DD-PBE0": 0.134, "r²SCAN": 0.139, "PBEsol": 0.118, "PBEsol on the mesh": 0.114}, "spin_in_its_sphere_in_HSE06": {"s": 0.037, "p": 0.099, "d": 0.007}, "isotropic_a_MHz": {"HSE06": 545, "DD-PBE0": 474, "r²SCAN": 484, "PBEsol": 421, "PBEsol on the mesh": 402}, "axial_b_MHz": {"HSE06": 42.4, "DD-PBE0": 36.8, "r²SCAN": 40.9, "PBEsol": 31.2, "PBEsol on the mesh": 29.9}, "principal_values_in_HSE06_MHz": [630, 506, 500], "axis_of_b_in_HSE06": "-0.57 -0.51 0.64"}, {"nucleus": "⁷⁵As", "count": 2, "place_Å": "-1.92 -3.63 -0.91", "from_the_nearest_atom_with_the_most_spin_Å": 3.95, "neighbours": "4 Ga at 2.45 to 2.51 Å", "spin_on_each_atom": {"HSE06": 0.077, "DD-PBE0": 0.075, "r²SCAN": 0.076, "PBEsol": 0.072, "PBEsol on the mesh": 0.063}, "spin_in_its_sphere_in_HSE06": {"s": 0.005, "p": 0.039, "d": 0.001}, "isotropic_a_MHz": {"HSE06": 103, "DD-PBE0": 88.8, "r²SCAN": 107, "PBEsol": 83.3, "PBEsol on the mesh": 81.7}, "axial_b_MHz": {"HSE06": 27.2, "DD-PBE0": 26.5, "r²SCAN": 27.4, "PBEsol": 25.3, "PBEsol on the mesh": 21.5}, "principal_values_in_HSE06_MHz": [158, 77.7, 74.6], "axis_of_b_in_HSE06": "0.67 0.66 -0.34", "quadrupole_coupling_eQVzz/h_MHz": {"HSE06": 22.8, "DD-PBE0": 22.8, "r²SCAN": 22.6, "PBEsol": 22.2, "PBEsol on the mesh": 22.6}, "η_in_HSE06": 0.64}, {"nucleus": "⁶⁹Ga", "count": 2, "place_Å": "5.07 3.36 -2.30", "from_the_nearest_atom_with_the_most_spin_Å": 6.21, "neighbours": "4 As at 2.46 to 2.47 Å", "spin_on_each_atom": {"HSE06": 0.024, "DD-PBE0": 0.023, "r²SCAN": 0.024, "PBEsol": 0.023, "PBEsol on the mesh": 0.022}, "spin_in_its_sphere_in_HSE06": {"s": 0.004, "p": 0.015, "d": 0.003}, "isotropic_a_MHz": {"HSE06": 51.8, "DD-PBE0": 49.3, "r²SCAN": 52.4, "PBEsol": 49.4, "PBEsol on the mesh": 57.0}, "axial_b_MHz": {"HSE06": 7.28, "DD-PBE0": 7.08, "r²SCAN": 7.57, "PBEsol": 6.71, "PBEsol on the mesh": 6.02}, "principal_values_in_HSE06_MHz": [66.4, 45.1, 43.9], "axis_of_b_in_HSE06": "-0.56 -0.56 0.61"}, {"nucleus": "⁶⁹Ga", "count": 1, "caution": "Some of these results are doubtful; see the notes after them.", "place_Å": "2.16 -2.17 0.48", "from_the_nearest_atom_with_the_most_spin_Å": 2.43, "neighbours": "1 Ga at 2.43 Å and 3 As at 2.48 to 2.50 Å", "spin_on_each_atom": {"HSE06": 0.004, "DD-PBE0": 0.005, "r²SCAN": 0.003, "PBEsol": 0.007, "PBEsol on the mesh": 0.014}, "spin_in_its_sphere_in_HSE06": {"s": -0.004, "p": -0.004, "d": 0.005}, "isotropic_a_MHz": {"HSE06": -62.5, "DD-PBE0": -51.4, "r²SCAN": -40.7, "PBEsol": -43.0, "PBEsol on the mesh": -18.9}, "axial_b_MHz": {"HSE06": 0.35, "DD-PBE0": 0.3, "r²SCAN": 0.25, "PBEsol": 0.31, "PBEsol on the mesh": 2.4}, "principal_values_in_HSE06_MHz": [-63.2, -62.6, -61.8], "notes_on_the_results": {"caution": ["Between the one k-point and the mesh, PBEsol differs by over a third in this shell's largest hyperfine coupling, so every method is rough there."]}}, {"nucleus": "⁷⁵As", "count": 2, "caution": "Some of these results are doubtful; see the notes after them.", "place_Å": "-4.80 -6.50 -0.90", "from_the_nearest_atom_with_the_most_spin_Å": 8.01, "neighbours": "4 Ga at 2.46 Å", "spin_on_each_atom": {"HSE06": 0.02, "DD-PBE0": 0.022, "r²SCAN": 0.022, "PBEsol": 0.023, "PBEsol on the mesh": 0.018}, "spin_in_its_sphere_in_HSE06": {"s": 0.001, "p": 0.011}, "isotropic_a_MHz": {"HSE06": 14.7, "DD-PBE0": 12.1, "r²SCAN": 18.1, "PBEsol": 12.3, "PBEsol on the mesh": 18.5}, "axial_b_MHz": {"HSE06": 7.99, "DD-PBE0": 8.75, "r²SCAN": 8.77, "PBEsol": 9.3, "PBEsol on the mesh": 6.35}, "principal_values_in_HSE06_MHz": [30.6, 6.91, 6.43], "axis_of_b_in_HSE06": "0.69 0.67 -0.26", "quadrupole_coupling_eQVzz/h_MHz": {"HSE06": -7.66, "DD-PBE0": -8.62, "r²SCAN": -8.15, "PBEsol": -9.48, "PBEsol on the mesh": -4.34}, "η_in_HSE06": 0.72, "notes_on_the_results": {"caution": ["Between the one k-point and the mesh, PBEsol differs by over a third in this shell's quadrupole coupling, so every method is rough there."]}}, {"nucleus": "⁷⁵As", "count": 2, "caution": "Some of these results are doubtful; see the notes after them.", "place_Å": "-1.99 -0.85 -3.75", "from_the_nearest_atom_with_the_most_spin_Å": 4.1, "neighbours": "4 Ga at 2.45 to 2.46 Å", "spin_on_each_atom": {"HSE06": 0.019, "DD-PBE0": 0.019, "r²SCAN": 0.018, "PBEsol": 0.018, "PBEsol on the mesh": 0.022}, "spin_in_its_sphere_in_HSE06": {"s": 0.001, "p": 0.009, "d": 0.001}, "isotropic_a_MHz": {"HSE06": 13.2, "DD-PBE0": 12.9, "r²SCAN": 16.1, "PBEsol": 13.5, "PBEsol on the mesh": 13.9}, "axial_b_MHz": {"HSE06": 6.92, "DD-PBE0": 6.95, "r²SCAN": 6.94, "PBEsol": 6.68, "PBEsol on the mesh": 7.7}, "principal_values_in_HSE06_MHz": [27.0, 7.09, 5.36], "axis_of_b_in_HSE06": "0.77 -0.06 0.63", "quadrupole_coupling_eQVzz/h_MHz": {"HSE06": -15.2, "DD-PBE0": -14.9, "r²SCAN": -15.4, "PBEsol": -13.9, "PBEsol on the mesh": -21.1}, "η_in_HSE06": 0.61, "notes_on_the_results": {"caution": ["Between the one k-point and the mesh, PBEsol differs by over a third in this shell's quadrupole coupling, so every method is rough there."]}}], "agreement_between_methods": {"about": "Each is against HSE06. The overlap is 1 − Σ|s − s′|/Σ(|s| + |s′|) over all atoms, and is 1 where their spins are the same. The counts and the mean are over the shells above that have a principal value of 5 MHz or more in HSE06, and the mean is of the changes' sizes, in the principal value whose axis lies nearest to that of HSE06's largest.", "DD-PBE0": {"overlap_of_the_atoms'_spins": 0.94, "shells_with_the_same_sign_of_a": "8 of 8", "same_strongest_shell": true, "mean_change_in_the_largest_principal_value_percent": 9}, "r²SCAN": {"overlap_of_the_atoms'_spins": 0.96, "shells_with_the_same_sign_of_a": "8 of 8", "same_strongest_shell": true, "mean_change_in_the_largest_principal_value_percent": 16}, "PBEsol": {"overlap_of_the_atoms'_spins": 0.88, "shells_with_the_same_sign_of_a": "7 of 8", "same_strongest_shell": true, "mean_change_in_the_largest_principal_value_percent": 15}}, "host_crystal": {"space_group": "F-43m", "primitive_cell_Å": ["2.8340 -2.8341 0.0000", "-2.8340 0.0000 -2.8340", "2.8340 2.8341 0.0000"], "supercell_matrix": [[3, 6, 3], [3, 0, 3], [3, 0, -3]], "nearest_image_Å": 17}, "run_times": ["a rough start in PBEsol or PBEsol+U, an HSE06 relaxation, and the couplings in HSE06 and then in the three other methods, and in PBEsol on a mesh, in VASP (216 atoms): 8,024 s on 32 vCPUs (AMD EPYC)."]}